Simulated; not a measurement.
{"formula": "Sr2Ca6RhPt", "space_group": "Fm-3m", "property": "electric field gradients and quadrupole couplings", "method": {"name": "r²SCAN", "program": "dft", "known_error": "In our tests on 74 crystals, none a known magnet or with a U, 83 quadrupole couplings lay typically 10% from the measured ones, but small ones can be far off, and in four salts with nearly degenerate d orbitals Fe's Mössbauer splittings were mostly 1.6 to 3 times too large."}, "notes": ["The gradients are for atoms at rest. Vzz is the tensor's principal value of largest size. A coupling is the size of eQVzz/h, for the isotope's tabulated quadrupole moment Q (Stone, IAEA, INDC(NDS)-0833, 2021).", "Spin–orbit coupling is left out, which can move the gradients at and beside Pt. In our tests it moved some heavy elements' by next to nothing, and Bi's in Bi₂Se₃ by over half.", "The remaining notes are on the crystal's structure and ground state.", "r²SCAN can give a metal moments that are too large, or that the real one lacks, and can choose the wrong order."], "caution": "Some of these results are doubtful; see the notes after them.", "values": {"sites": {"Sr": {"Vzz_1e21_V_per_m2": 0.0}, "Ca": {"Vzz_1e21_V_per_m2": -4.31, "asymmetry": 0.0, "Vzz_axis": "along ⟨100⟩ (along its bonds to Pt and Rh)", "isotope": "43Ca", "quadrupole_coupling_size_MHz": 4.25, "highest_NQR_line_MHz": 0.91}, "Rh": {"Vzz_1e21_V_per_m2": 0.0}, "Pt": {"Vzz_1e21_V_per_m2": 0.0}}}, "structure": {"cell": {"a": 11.363}, "sites": [["Sr", "8c", 0.25, 0.25, 0.25], ["Ca", "24e", 0.2477, 0, 0], ["Rh", "4a", 0, 0, 0], ["Pt", "4b", 0.5, 0.5, 0.5]], "relaxed_in": "r²SCAN", "starting_structure": "a calculated one from the Alexandria database"}, "ground_state": {"method": "r²SCAN", "program": "dft", "energy_above_hull_meV_per_atom": 35, "magnetic_order": "ferromagnetic", "kind_of_order_is_decided_in_this_method": false}, "notes_on_the_results": {"notes": ["The run for the nuclei lost most of the crystal's weak moments, so its values aren't those of the magnetic state.", "Among the atoms of Ca, Vzz lies along 3 different directions.", "The remaining notes are on the crystal's structure and ground state.", "The magnetic order is undecided, since a rougher run with opposed spins, which are slight within the atomic spheres, ended near or below parallel spins and wasn't followed up."]}, "run_times": {"this_property": ["r²SCAN single point with electric field gradients, 2 runs (10 atoms, spin-polarised): 27 s (8×8×8 k-mesh) and 51 s (10×10×10 k-mesh) on 16 vCPUs (AMD EPYC)."]}}